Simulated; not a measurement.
{"formula": "Sr3Al4O9", "space_group": "P-1", "property": "lattice thermal conductivity", "of": {"temperature_K": 600}, "method": {"name": "the phonons' Boltzmann equation with three-phonon, four-phonon and isotope scattering, and wave-like tunnelling between branches, on forces from r²SCAN", "program": "The DFT code, phono3py 4.13 and FourPhonon 1.3, with our own scripts for the force constants", "known_error": "In our test of r²SCAN near 300 K on 7 crystals with such strongly damped phonons, it was typically a factor of 1.4 from the measured value, and mostly too low."}, "notes": ["The crystal is taken as perfectly ordered, and any mixing of its elements on one kind of site, as in a solid solution, would usually lower the conductivity, and greatly if their masses differ widely.", "The conductivity is a mean over directions, for the perfect lattice as it is at 0 K, whether or not that survives to this temperature.", "The force constants were fitted to the forces in 142 randomly displaced supercells, with Born charges found by perturbation theory with r²SCAN.", "The strongest bonds set the cubic forces' share, which says little of a loosely held atom.", "The carriers' medians are weighted by the heat that each mode carries, and that of the free path needn't be the product of the other two. These medians follow whichever modes still carry the heat, so more scattering can raise them.", "Branches are counted from the lowest at each wavevector.", "The phonons' mesh has 175 wavevectors, and a listed mode's share of the heat is that of all its equivalent wavevectors together. The modes nearest Γ also stand for the longer waves that the mesh misses, so their shares, and those of the lowest frequencies, depend on the mesh. The four-phonon rates are sampled at random, so the lifetime and share of a mode that is scattered mostly that way can be far off.", "Tunnelling between branches is in the conductivity, and is left out of the shares of the heat and of the medians.", "The grains' walls are taken to scatter every phonon. The values by axis within one grain have the bulk crystal's tunnelling.", "An element's sites are numbered in the order in which the structure lists them.", "Wavevectors q are in the reciprocal axes of the conventional cell.", "The remaining notes are on the crystal's structure and ground state.", "The gap in r²SCAN is typically 20 to 30% too narrow, by our tests."], "caution": "Some of these results are doubtful; see the notes after them.", "structure": {"cell": {"a": 6.631, "b": 7.902, "c": 9.542, "alpha": 84.87, "beta": 73.1, "gamma": 73.84}, "sites": [["Sr", "2i", 0.0526, 0.0564, 0.1901], ["Sr", "2i", 0.1812, 0.5686, 0.1693], ["Sr", "2i", 0.3081, 0.2129, 0.4568], ["Al", "2i", 0.2556, 0.7386, 0.4395], ["Al", "2i", 0.3306, 0.5546, 0.7354], ["Al", "2i", 0.3986, 0.1757, 0.8008], ["Al", "2i", 0.4335, 0.8121, 0.9189], ["O", "2i", 0.0265, 0.8097, 0.3748], ["O", "2i", 0.2056, 0.7211, 0.6301], ["O", "2i", 0.2137, 0.3771, 0.7786], ["O", "2i", 0.2586, 0.0194, 0.8881], ["O", "2i", 0.297, 0.6557, 0.901], ["O", "2i", 0.3024, 0.2384, 0.1959], ["O", "2i", 0.3904, 0.5237, 0.3621], ["O", "2i", 0.4152, 0.8036, 0.1064], ["O", "2i", 0.4347, 0.8818, 0.3816]], "relaxed_in": "r²SCAN", "starting_structure": "a guess, made by putting other elements into another crystal's structure, and relaxing or resizing it with learned potentials"}, "values": {"conductivity_W_per_m_K": 1.9, "conductivity_by_axis_W_per_m_K": {"a": 1.6, "b": 2.0, "c": 2.2}, "principal_conductivities_W_per_m_K": [1.6, 1.9, 2.3], "isotopically_pure_conductivity_W_per_m_K": 1.9, "conductivity_in_100_nm_grains_W_per_m_K": 1.6, "conductivity_by_axis_within_one_100_nm_grain_W_per_m_K": {"a": 1.4, "b": 1.8, "c": 1.8}, "frequency_below_which_heat_is_carried_in_100_nm_grains_cm-1": {"50%": 54, "90%": 331}, "percent_of_heat_by_the_lowest_three_branches_in_100_nm_grains": 66, "lattice_thermal_diffusivity_mm2_per_s": 0.73, "isochoric_heat_capacity_MJ_per_m3_K": 2.61, "heat_carriers": {"median_free_path_nm": 19, "median_speed_km_per_s": 3.2, "median_lifetime_ps": 5.2, "percent_of_heat_capacity_that_carries_half_the_heat": 0.34}, "frequency_below_which_heat_is_carried_cm-1": {"50%": 48, "90%": 256}, "percent_of_heat_by_frequency_cm-1": {"0 to 50": 53, "50 to 100": 27, "100 to 150": 6, "150 to 200": 2, "200 to 250": 2, "250 to 300": 2, "300 to 350": 1, "350 to 400": 1, "400 to 450": 1, "over 450": 5}, "percent_of_heat_by_branch": {"1": 23, "2": 34, "3": 16, "4": 3, "5": 1, "6": 1, "7 to 96": 22}, "modes_that_carry_the_most_heat": [{"branch": 2, "at": "q = (0, 0, 1/5)", "equivalent_wavevectors": 2, "frequency_cm-1": 25, "speed_km_per_s": 3.3, "lifetime_ps": 41, "percent_of_heat": 6.0}, {"branch": 2, "at": "q = (0, 1/5, 0)", "equivalent_wavevectors": 2, "frequency_cm-1": 29, "speed_km_per_s": 3.3, "lifetime_ps": 23, "percent_of_heat": 4.3}, {"branch": 3, "at": "q = (1/7, 0, 0)", "equivalent_wavevectors": 2, "frequency_cm-1": 48, "speed_km_per_s": 6.1, "lifetime_ps": 6.4, "percent_of_heat": 3.3}, {"branch": 3, "at": "q = (0, 0, 1/5)", "equivalent_wavevectors": 2, "frequency_cm-1": 47, "speed_km_per_s": 6.0, "lifetime_ps": 6.7, "percent_of_heat": 3.2}, {"branch": 2, "at": "q = (1/7, 0, 0)", "equivalent_wavevectors": 2, "frequency_cm-1": 26, "speed_km_per_s": 3.4, "lifetime_ps": 18, "percent_of_heat": 2.9}, {"branch": 1, "at": "q = (0, 0, 1/5)", "equivalent_wavevectors": 2, "frequency_cm-1": 23, "speed_km_per_s": 3.4, "lifetime_ps": 18, "percent_of_heat": 2.8}, {"branch": 2, "at": "q = (1/7, 0, 1/5)", "equivalent_wavevectors": 2, "frequency_cm-1": 31, "speed_km_per_s": 3.4, "lifetime_ps": 16, "percent_of_heat": 2.7}, {"branch": 1, "at": "q = (1/7, 1/5, 0)", "equivalent_wavevectors": 2, "frequency_cm-1": 33, "speed_km_per_s": 3.2, "lifetime_ps": 16, "percent_of_heat": 2.7}], "heat_capacity_weighted_anharmonic_linewidth_percent_of_frequency": 4.1, "cubic_forces_at_classical_thermal_displacements_percent_of_harmonic": 22, "four_phonon_percent_of_heat_carrying_phonons_scattering": 19, "tunnelling_percent_of_conductivity": 35}, "ground_state": {"method": "r²SCAN", "program": "dft", "energy_above_hull_meV_per_atom": 0, "magnetic_order": "none"}, "notes_on_the_results": {"notes": ["The direction of the lowest principal value lies 3° from the normal to b and c.", "The conductivity would be 18% higher without four-phonon scattering, and unchanged in the relaxation-time approximation.", "Our own correction for the longest sound waves, which phono3py's mesh samples poorly, gives 13% of the conductivity.", "Tunnelling isn't calculated again for the mean values without four-phonon scattering, with one isotope of each element and in grains, but is held at 0.67 W/(m K).", "By the fitted force constants, the lowest optical mode at Γ is 70 cm⁻¹, with 63% of its kinetic energy on Sr (44% on Sr3 and 11% on Sr2) and 28% on O; and the lowest mode of the waves that double the cell, at q = (1/2, 0, 0), is 44 cm⁻¹, with 50% of its kinetic energy on Sr (24% on Sr3 and 21% on Sr2), 29% on O and 21% on Al.", "At 600 K its phonons are strongly damped. Heat then also shifts their frequencies, which is left out, and can change the value by a third or more.", "A separate calculation of its harmonic spectrum, by frozen waves, found no imaginary mode at its own wavevectors."]}, "run_times": {"this_property": ["Drawing of randomly displaced supercells: 7 s on 4 vCPUs (Intel Xeon).", "r²SCAN single point, 146 runs: from 7 s (96 atoms, 2 k-points) to 48 s (160 atoms, 6 k-points) on 16 vCPUs, summing to 46 min.", "r²SCAN DFPT permittivity and Born charges with their ground state (32 atoms, 24 k-points, further k-points of its own for the field's response): 30 s on 16 vCPUs (AMD EPYC).", "phono3py and FourPhonon, phonon Boltzmann transport with three-phonon scattering and randomly sampled four-phonon processes, after a fit of force constants to given forces (32 atoms, 175 three-phonon q-points): 24 min on 32 vCPUs (AMD EPYC).", "Together these used 25 vCPU-hours."]}}